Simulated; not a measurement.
{"formula": "Hg2IBr3", "space_group": "Pmm2", "property": "band gap", "method": {"name": "HSE06, without phonons or spin–orbit coupling, but for the values that name the coupling", "program": "dft", "known_error": "In our tests on 150 semiconductors to which it gave 1 to 4 eV, HSE06 missed the measured gap by 0.3 eV on average, and was up to about 1 eV too narrow in ionic ones."}, "notes": ["The change that spin–orbit coupling makes to the gap is from HSE06 made self-consistent with it.", "In our tests on 16 gaps under 4 eV, HSE06 with the coupling was 0.2 eV narrower than measured on average, and it can be 1 eV narrower in an ionic crystal."], "structure": {"cell": {"a": 4.221, "b": 4.306, "c": 11.322}, "sites": [["Hg", "1a", 0, 0, 0], ["Hg", "1d", 0.5, 0.5, 0.4812], ["I", "1b", 0, 0.5, 0.8428], ["Br", "1b", 0, 0.5, 0.3411], ["Br", "1c", 0.5, 0, 0.1436], ["Br", "1c", 0.5, 0, 0.6192]], "relaxed_in": "r²SCAN+rVV10", "starting_structure": "a calculated one from the Open Quantum Materials Database"}, "values": {"band_gap_eV": 1.96, "gap_type": "direct", "valence_top_at": "Γ", "conduction_bottom_at": "Γ", "least_direct_gap_eV": 1.96, "band_gap_with_spin_orbit_eV": 1.75, "least_direct_gap_with_spin_orbit_eV": 1.75}, "ground_state": {"method": "r²SCAN+rVV10", "program": "dft", "energy_above_hull_meV_per_atom": 38, "band_gap_eV": 1.29, "band_gap_with_spin_orbit_eV": 1.13, "magnetic_order": "none"}, "notes_on_the_results": {"notes": ["The remaining notes are on the crystal's structure and ground state.", "Another structure of this formula, one from Alexandria in space group C2/m, lies 33 meV per atom below the crystal."]}, "run_times": {"this_property": ["HSE06 single point with band energies, 2 runs (6 atoms): 10 s (18 k-points, bands at 1 k-point) and 16 s (96 k-points, bands at 2 k-points) on 16 vCPUs (Intel Xeon).", "HSE06+SOC single point with band energies (6 atoms, 18 k-points, bands at 1 k-point): 41 s on 16 vCPUs (Intel Xeon).", "Together these used 18 vCPU-minutes."]}}